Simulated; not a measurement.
{"formula": "Ti3ZnB4", "space_group": "Pmmm", "property": "orbital make-up of the electronic states", "method": {"name": "r²SCAN, with Löwdin's projections of the states", "program": "our DFT code", "known_error": "In our tests on 61 crystals, our DFT code and VASP agreed within 0.05 eV on a centre and 1 point on a share nine times in ten, but another choice of orbitals often changes a share by 10 to 60% of itself, and typically moves a centre by 0.1 eV, or by 0.3 for an early metal's d and 0.7 for a metal's p."}, "notes": ["Our DFT code projects the states on free atoms' orbitals, made orthogonal by Löwdin's method, and our own script averages over energy, so counts and shares are approximate.", "A shell's centre is the mean energy of the middle 80% of its filled states, over all its element's atoms, and its marks are the means around their 10% and 90% points. Its count includes its share of the bonds, so a formally empty shell has one too.", "In our tests against measurement (in arXiv:1505.05245 and arXiv:2007.11150), r²SCAN put the d states of Zn and Cd 1.6 to 3.2 eV too high.", "Energies are from the Fermi level, and states are counted down to −17 eV. A shell may have gaps between its marks, so its centre is a mean and needn't be a level. Weight in a distant band can pull a mark far out, and the centre too.", "Densities of states are of both spins, and are converged to about 5%, except beside narrow peaks and in dips. Those at the Fermi level are averaged over about 0.1 eV, so beside a steep edge they take in its tail.", "The rest of the states lies in shells that aren't named, such as most elements' outer s, or in no orbital, as between the atoms. Most metals' empty p shells aren't projected on, so their neighbours' counts and shares take in part of that weight."], "values": {"filled_shells": {"Ti 3d": {"electrons_per_atom": 3.0, "centre_eV": -2.47, "lower_mark_eV": -6.8, "upper_mark_eV": -0.6}, "Zn 3d": {"electrons_per_atom": 9.9, "centre_eV": -7.53, "lower_mark_eV": -7.8, "upper_mark_eV": -7.1}, "B 2p": {"electrons_per_atom": 2.7, "centre_eV": -4.61, "lower_mark_eV": -9.2, "upper_mark_eV": -1.9}}, "states_at_the_fermi_level_per_eV_per_atom": 0.18, "mean_states_per_eV_per_atom_in_ranges_from_the_fermi_level": {"−1.5 to 0 eV": 0.35, "−0.3 to 0 eV": 0.18, "0 to 0.3 eV": 0.18, "0 to 1.5 eV": 0.43}, "shares_at_the_fermi_level_percent": {"Ti 3d": 79, "B 2p": 15, "Zn 3d": 1, "the rest": 5}, "states_at_the_fermi_level_per_eV_per_atom_of_its_element": {"Ti 3d": 0.39, "Zn 3d": 0.012, "B 2p": 0.053}}, "structure": {"cell": {"a": 3.026, "b": 3.242, "c": 8.252}, "sites": [["Ti", "1a", 0, 0, 0], ["Ti", "2s", 0.5, 0, 0.3073], ["Zn", "1g", 0, 0.5, 0.5], ["B", "2r", 0, 0.5, 0.2132], ["B", "2t", 0.5, 0.5, 0.1079]], "relaxed_in": "r²SCAN", "starting_structure": "a calculated one, made by putting other elements into a structure from the Materials Project or the Crystallography Open Database and relaxing it with the learned potential PET-OMat"}, "ground_state": {"method": "r²SCAN", "program": "our DFT code", "energy_above_hull_meV_per_atom": 14, "magnetic_order": "none"}, "notes_on_the_results": {"notes": ["Within 1.5 eV of the Fermi level the density of states, per eV and atom and averaged over about 0.1 eV, is highest (0.61) at +1.25 eV. Within 1.5 eV of the Fermi level it is lowest (0.17) at +0.10 eV."]}, "run_times": {"this_property": ["Our DFT code, r²SCAN single point with density of states (8 atoms, 660 k-points, 3,520-point k-mesh for the density of states): 15 s on 16 vCPUs (AMD EPYC)."]}}